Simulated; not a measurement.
{"formula": "CuInSeS", "space_group": "I2_12_12_1", "property": "elastic stiffness", "method": {"name": "r²SCAN, from the stresses under strains of about 1% with the atoms relaxed, at 0 K", "program": "dft", "known_error": "In our tests of r²SCAN on semiconductors and insulators without moments, the bulk modulus was typically 6% from the measured one (167 crystals), and the shear modulus 4%, mostly too high (57)."}, "notes": ["The constants are the independent ones, in Voigt's notation, with x along a and y in the plane of a and b.", "The first three moduli are a polycrystal's, as Hill's means of Reuss's and Voigt's bounds, and they give the sound speeds and the Debye temperature. The hydrostatic bulk modulus is a single crystal's, in the limit of zero pressure. The minimum conductivity is Cahill's estimate of what vibrations alone would carry in the same solid fully disordered, at high temperature, and isn't the crystal's.", "An elastically stable crystal can still have unstable vibrations.", "The remaining notes are on the crystal's structure and ground state.", "r²SCAN puts Cu's and Ag's filled d levels too high, so such a compound's gap is typically 0.6 to 1.1 eV too narrow, and can close."], "structure": {"cell": {"a": 5.653, "b": 5.663, "c": 11.411}, "sites": [["Cu", "4c", 0, 0.25, 0.14], ["In", "4c", 0, 0.25, 0.6274], ["Se", "4b", 0.25, 0.4639, 0], ["S", "4a", 0.2275, 0, 0.25]], "relaxed_in": "r²SCAN", "starting_structure": "a calculated one from the Materials Project"}, "values": {"bulk_modulus_GPa": 67.1, "shear_modulus_GPa": 25.2, "young_modulus_GPa": 67.2, "poisson_ratio": 0.33, "elastically_stable": true, "elastic_constants_GPa": {"C11": 85.8, "C12": 57.5, "C13": 56.7, "C22": 87.2, "C23": 57.1, "C33": 87.9, "C44": 34.9, "C55": 36.3, "C66": 36.2}, "density_g_per_cm3": 5.26, "hydrostatic_bulk_modulus_GPa": 67.1, "bulk_modulus_bounds_GPa": [67.1, 67.1], "shear_modulus_bounds_GPa": [22.9, 27.5], "universal_anisotropy_index": 0.99, "bulk_over_shear_modulus": 2.66, "young_moduli_along_x_y_z_GPa": [40.7, 41.4, 42.9], "linear_compressibilities_along_x_y_z_per_TPa": [5.17, 4.86, 4.88], "longitudinal_sound_speed_km_per_s": 4.37, "transverse_sound_speed_km_per_s": 2.19, "mean_sound_speed_km_per_s": 2.45, "debye_temperature_K": 258, "minimum_lattice_thermal_conductivity_W_per_m_K": 0.6}, "ground_state": {"method": "r²SCAN", "program": "dft", "energy_above_hull_meV_per_atom": 5, "magnetic_order": "none"}, "run_times": {"this_property": ["r²SCAN relaxation in a fixed cell for the elastic constants, 6 runs (8 atoms, 12×12×12 k-mesh): from 2.1 min to 5.2 min (both of those: 5 steps) on 16 vCPUs, summing to 22 min."]}}